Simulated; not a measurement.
{"formula": "Ba4RhBi", "space_group": "C2/c", "property": "Bader charges", "method": {"name": "r²SCAN, with Bader's analysis of the density", "program": "our DFT code", "known_error": "In our tests on over 100 crystals, our DFT code's and VASP's mean charges of an element differed by 0.01 e in the median, and by about 0.3 e at most, in perchlorates, where our DFT code's match a calculation with all the electrons."}, "notes": ["Sites are numbered by element in the order of the structure's list, and are given only where an element's atoms differ by 0.05 e or more.", "A Bader charge is not an oxidation state: in a salt it's usually smaller, and in an alloy it also counts how the atoms share the space.", "Our own script averages the atoms' charges, and gives any maximum of the density on a bond between two like atoms of a non-metal or metalloid to those atoms.", "The values leave out spin–orbit coupling.", "The remaining notes are on the crystal's structure and ground state.", "r²SCAN can give a metal moments that are too large, or that the real one lacks, and can choose the wrong order."], "caution": "Some of these results are doubtful; see the notes after them.", "structure": {"cell": {"a": 10.459, "b": 15.336, "c": 7.632, "beta": 123.04}, "sites": [["Ba", "8f", 0.113, 0.172, 0.0827], ["Ba", "8f", 0.2283, 0.4439, 0.3022], ["Rh", "4e", 0, 0.9973, 0.25], ["Bi", "4e", 0, 0.633, 0.25]], "relaxed_in": "r²SCAN", "starting_structure": "a calculated one from the Alexandria database"}, "values": {"mean_charges_e": null}, "ground_state": {"method": "r²SCAN", "program": "our DFT code", "energy_above_hull_meV_per_atom": 97, "magnetic_order": "ferromagnetic", "kind_of_order_is_decided_in_this_method": false}, "notes_on_the_results": {"notes": ["A run for this analysis departs from the ground state's: a moment differs by 0.28 μB. So one of the two isn't converged, or they are in different states. For that reason its figures, which follow, don't count as the crystal's values.", "Bader charges, in e, as each element's mean: Ba +0.91, Rh −1.77 and Bi −1.89.", "Where an element's atoms differ, their charges by site are: Ba1 +0.86 and Ba2 +0.96.", "The atoms' regions have mean volumes, in Å³, of: Ba 39.1, Rh 37.5 and Bi 62.8.", "The remaining notes are on the crystal's structure and ground state.", "The magnetic order is undecided, since no order with opposed spins was tried."]}, "run_times": {"this_property": ["Our DFT code, r²SCAN single point with Bader charges, 2 runs (12 atoms, 192 k-points, spin-polarised): 2.0 to 3.4 min each on 16 vCPUs (Intel Xeon)."]}}